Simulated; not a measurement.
{"formula": "MnSbTe", "space_group": "P3m1", "property": "altermagnetism and spin splitting", "method": {"name": "r²SCAN+rVV10", "program": "dft", "known_error": "Its classing of a given order agreed with a second analysis for all 137 antiferromagnets in our tests, so it is as sure as the calculated order and structure."}, "notes": ["These values belong to the calculated collinear order, which may well not be the real one, and another order would have others.", "The values leave out spin–orbit coupling.", "The remaining notes are on the crystal's structure and ground state.", "r²SCAN+rVV10 can give a metal moments that are too large, or that the real one lacks, and can choose the wrong order.", "r²SCAN's large moments on Mn made several metals' volumes over 5% too large in our tests."], "structure": {"cell": {"a": 3.956, "c": 5.545}, "sites": [["Mn", "1a", 0, 0, 0], ["Sb", "1b", "1/3", "2/3", 0.2626], ["Te", "1c", "2/3", "1/3", 0.7428]], "relaxed_in": "r²SCAN+rVV10", "starting_structure": "a calculated one from the Alexandria database"}, "values": {"is_altermagnet": false, "largest_spin_moment_within_a_sphere_μB": 3.59}, "ground_state": {"method": "r²SCAN+rVV10", "program": "dft", "energy_above_hull_meV_per_atom": 198, "magnetic_order": "antiferromagnetic"}, "notes_on_the_results": {"notes": ["In the calculated order, spins are parallel out to 3.96 Å, and opposed in all of the Mn–Mn pairs at 5.55 Å and in all at 6.81 Å. The real crystal's pattern can be another.", "It isn't an altermagnet, since a translation takes one spin's atoms to the other's, which makes the two spins' bands the same at every k-point. None of the orders that were searched is one.", "The remaining notes are on the crystal's structure and ground state.", "Another structure of this formula, one built by analogy with a form of FeSbTe, in space group P2_1/c, lies 75 meV per atom below the crystal."]}}